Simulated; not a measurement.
{"formula": "CaMn2ZrO6", "space_group": "R3", "property": "refractive index and optical absorption", "method": {"name": "r²SCAN+U by independent particles, moved to HSE06's gap, without excitons, local fields, phonons or spin–orbit coupling", "program": "dft", "known_error": "We have no test on magnets, and in our tests on 54 other crystals with direct gaps over 1.2 eV, it missed the refractive index measured below the gap by 3% on average."}, "notes": ["In a magnet one shift for all transitions is crude, and those within an ion's own shell, which colour many such crystals, are missing.", "The onsets share the error of HSE06's gap. In our tests on 44 magnetic insulators of 3d metals, HSE06 missed the measured gap, mostly an edge of absorption, by 0.7 eV on average, and was usually too wide.", "Coordinates of k are in the reciprocal axes of the conventional cell.", "The remaining notes are on the crystal's structure and ground state.", "In our tests on oxides, the gap in r²SCAN with a U missed measured ones by 0.5 eV on average, and was about as often too wide as too narrow.", "r²SCAN+U can choose the wrong magnetic order, or give one to a crystal that really has none."], "structure": {"cell": {"a": 5.314, "c": 14.244}, "sites": [["Ca", "3a", 0, 0, 0], ["Mn", "3a", 0, 0, 0.2171], ["Mn", "3a", 0, 0, 0.7273], ["Zr", "3a", 0, 0, 0.516], ["O", "9b", 0.0452, 0.3625, 0.7988], ["O", "9b", 0.0833, 0.7438, 0.287]], "relaxed_in": "r²SCAN+U (U = 1.7 eV on Mn)", "starting_structure": "a calculated one from the Alexandria database"}, "values": {"refractive_index_at_long_wavelengths": 2.59, "electronic_permittivity": 6.72, "refractive_index_at_589_nm": 2.99, "refractive_index_at_589_nm_by_polarisation": {"across c": 2.69, "along c": 3.63}, "birefringence_at_long_wavelengths": 0.084, "birefringence_at_589_nm": 0.944, "abbe_number": null, "onset_of_direct_absorption_at_1_per_μm_eV": 1.79, "onset_above_band_gap_eV": 0.36, "onset_of_direct_absorption_at_10_per_μm_eV": 1.8, "direct_absorption_at_589_nm_per_μm": 27, "efficiency_of_an_ideal_solar_cell_0.5_μm_thick_by_direct_absorption_percent": 20.5}, "ground_state": {"method": "r²SCAN+U", "program": "dft", "energy_above_hull_meV_per_atom": 74, "magnetic_order": "ferromagnetic"}, "notes_on_the_results": {"notes": ["Every transition is moved up by 0.77 eV, which makes the least direct gap 1.79 eV, as in HSE06. The band gap in HSE06 is 1.43 eV, and without phonons nothing is absorbed between the two.", "The transition across r²SCAN+U's least direct gap, at a point near k = (0.52, −0.07, 0.38), is weak: its Kane energy 2|p|²/m is 0.64 eV, as a mean over polarisations (0.81 across c and 0.30 along c). No transition at that point up to 3.0 eV higher has a mean Kane energy of 1 eV. But absorption is strong just above that gap, so the transition across the least direct gap doesn't describe the edge.", "Up to 9 eV, the mean ε₂, smoothed by 0.1 eV, has peaks of 8.7 at 2.3 eV, 2.1 at 4.1 eV and 4.4 at 7.0 eV.", "Light of 589 nm lies above the direct gap, so the index there is the real part of a complex one, which we haven't tested and which can change fast with the wavelength. The mean index doesn't rise from 656 nm to 486, where it is 3.56 and 1.86, so it has no Abbe number.", "Sunlight (AM1.5G) offers 31.8 mA/cm² above the band gap of 1.43 eV, of which a film 500 nm thick on a mirror, with no reflection at its front, absorbs 19.9 by direct transitions. With only the radiative loss of a perfect absorber with that gap, a film's efficiency would be 20.5%. With so indirect a gap a real film also absorbs with a phonon's help, as silicon does, and could be far more efficient."]}, "run_times": {"this_property": ["HSE06 single point with band energies (10 atoms, 4×4×4 k-mesh, bands at 2 k-points, spin-polarised): 32 s on 16 vCPUs (AMD EPYC).", "r²SCAN+U single point with independent-particle optics, 2 runs (10 atoms, 7×7×7 k-mesh, spin-polarised): 78 s (1 k-point for the optics, 34 empty bands) and 23 min (48 empty bands, k·p interpolation between the k-points) on 4 vCPUs (AMD EPYC).", "Together these used 1.8 vCPU-hours."]}}